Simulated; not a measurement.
{"material": "amorphous Y₀.₆Dy₀.₄O₁.₂₉N₀.₁₄ on GaN", "family": "amorphous insulators on GaN and silicon carbide", "design": {"channel": "GaN", "host": "Y", "guest": "Dy", "share": 0.4, "nitrogen": 0.1}, "what": "one periodic stack of amorphous Y₀.₆Dy₀.₄O₁.₂₉N₀.₁₄ and GaN(0001), with two interfaces", "formula": "Dy17Ga120Y26H18N127O63", "method": "Quenched from the melt with the learned potential PET-MAD, and partly relaxed in r²SCAN (our DFT code) with the channel's inner planes held. The barriers use this stack's line-up, HSE06 edges for the channel, and dielectric-dependent PBE0 edges for the vibrating glass. The channel is two mirrored halves, whose backs are capped with hydrogen and face each other across a gap.", "check_against_measurements": {"summary": "Barriers for holes were compared with 18 photoemission values from three groups, mostly of simple oxides on GaN. A change of insulator within one group's values was 0.63 eV off, against 1.03 eV for predicting no change, but among the metal oxides alone it was hardly better than predicting no change. Barriers for electrons failed the same check (1.6 eV off, no better than no change), and oxynitrides, the interface's own dipole and the other properties are unchecked.", "properties": {"barrier for holes": {"bar": "missed, with an error in a change of 0.63 eV, where 0.5 was allowed and predicting no change gives 1.03", "least_change_taken_as_resolved": "0.65 eV"}}, "failed": {"barrier for electrons": "an error in a change of 1.63 eV, against a bar of 0.50 and 1.60 for predicting no change"}}, "known_limit": "Against 12 measured cases on GaN and SiC, ten of this method's conduction edges were within about 0.8 eV, as often high as low. MgO's was about 3 eV too low, and that of an oxide of Al and Ti 1.5 eV too high. So a change in the barrier for electrons between insulators was no better than predicting none. Where our DFT code holds a lanthanide's 4f shell in the core, it uses pslibrary's PAW files with an added f projector. That projector was set by agreement with VASP, so a repeat in VASP isn't wholly independent.", "caveats": ["The learned potential treated Dy as Y. DFT has Dy with its 4f shell in the core, so the edges leave out any 4f levels.", "By our own rule, a cell is partly crystallised if its cations' strongest Bragg peak is over half a perfect crystal's. Glassy ones have 0.15 to 0.4 of it, and some lie between.", "The hybrid's gaps of these glasses can miss those of real films by about 2 eV either way. Silica's is 9.9 eV against a measured 8.9 (Afanas'ev and Stesmans, 2000), and MgO's barriers on GaN are 2.3 eV for holes and 0.1 for electrons, against a measured 1.2 and 2.8 (Supardan and colleagues, 2019)."], "quench_ps": 13.8, "partly_crystallised": false, "strongest_bragg_peak_of_the_cations": 0.483, "barriers_ev": {"electrons": 0.653, "holes": 0.271}, "r2scan_gap_at_one_k_point_ev": 1.667, "largest_force_left_ev_angstrom": 0.148, "structure_from_learned_potential": {"lattice_angstrom": [[9.567, 5.524, 0.0], [-9.567, 5.524, 0.0], [0.0, 0.0, 47.914]], "sites_fractional": [["Ga", 0.9997, 0.495, 0.5862], ["Ga", 0.1553, 0.848, 0.5869], ["Ga", 0.0155, 0.9925, 0.5878], ["Ga", 0.1573, 0.3267, 0.5865], ["Ga", 0.337, 0.677, 0.5882], ["Ga", 0.3378, 0.173, 0.5878], ["Ga", 0.4972, 0.4985, 0.5789], ["Ga", 0.6768, 0.836, 0.5866], ["Ga", 0.4971, 0.0051, 0.5854], ["Ga", 0.6724, 0.3354, 0.5854], ["Ga", 0.8319, 0.6632, 0.5862], ["Ga", 0.8271, 0.1577, 0.5844], ["N", 0.1663, 0.674, 0.5752], ["N", 0.331, 0.0044, 0.5723], ["N", 0.1707, 0.1688, 0.5729], ["N", 0.3286, 0.5014, 0.5742], ["N", 0.5062, 0.8386, 0.5738], ["N", 0.5043, 0.3353, 0.5716], ["N", 0.6654, 0.6647, 0.5721], ["N", 0.8455, 0.998, 0.5728], ["N", 0.6638, 0.1665, 0.5713], ["N", 0.8369, 0.5005, 0.5721], ["N", 0.9892, 0.8244, 0.5697], ["N", 0.9954, 0.3285, 0.5715], ["Ga", 0.1661, 0.6684, 0.5329], ["Ga", 0.3327, 0.0004, 0.5317], ["Ga", 0.1668, 0.1662, 0.5321], ["Ga", 0.3305, 0.5002, 0.5315], ["Ga", 0.5011, 0.8343, 0.5323], ["Ga", 0.5003, 0.3314, 0.5307], ["Ga", 0.6688, 0.6683, 0.5309], ["Ga", 0.8361, 0.9996, 0.532], ["Ga", 0.6662, 0.1666, 0.5311], ["Ga", 0.8342, 0.5005, 0.5316], ["Ga", 0.999, 0.8327, 0.5305], ["Ga", 0.9991, 0.3327, 0.5313], ["N", 0.0, 0.5, 0.518], ["N", 0.1667, 0.8333, 0.518], ["N", 0.0, 0.0, 0.518], ["N", 0.1667, 0.3333, 0.518], ["N", 0.3333, 0.6667, 0.518], ["N", 0.3333, 0.1667, 0.518], ["N", 0.5, 0.5, 0.518], ["N", 0.6667, 0.8333, 0.518], ["N", 0.5, 0.0, 0.518], ["N", 0.6667, 0.3333, 0.518], ["N", 0.8333, 0.6667, 0.518], ["N", 0.8333, 0.1667, 0.518], ["Ga", 0.0, 0.5, 0.4772], ["Ga", 0.1667, 0.8333, 0.4772], ["Ga", 0.0, 0.0, 0.4772], ["Ga", 0.1667, 0.3333, 0.4772], ["Ga", 0.3333, 0.6667, 0.4772], ["Ga", 0.3333, 0.1667, 0.4772], ["Ga", 0.5, 0.5, 0.4772], ["Ga", 0.6667, 0.8333, 0.4772], ["Ga", 0.5, 0.0, 0.4772], ["Ga", 0.6667, 0.3333, 0.4772], ["Ga", 0.8333, 0.6667, 0.4772], ["Ga", 0.8333, 0.1667, 0.4772], ["N", 0.1667, 0.6667, 0.4638], ["N", 0.3333, 1.0, 0.4638], ["N", 0.1667, 0.1667, 0.4638], ["N", 0.3333, 0.5, 0.4638], ["N", 0.5, 0.8333, 0.4638], ["N", 0.5, 0.3333, 0.4638], ["N", 0.6667, 0.6667, 0.4638], ["N", 0.8333, 1.0, 0.4638], ["N", 0.6667, 0.1667, 0.4638], ["N", 0.8333, 0.5, 0.4638], ["N", 0.0, 0.8333, 0.4638], ["N", 1.0, 0.3333, 0.4638], ["Ga", 0.1667, 0.6667, 0.423], ["Ga", 0.3333, 1.0, 0.423], ["Ga", 0.1667, 0.1667, 0.423], ["Ga", 0.3333, 0.5, 0.423], ["Ga", 0.5, 0.8333, 0.423], ["Ga", 0.5, 0.3333, 0.423], ["Ga", 0.6667, 0.6667, 0.423], ["Ga", 0.8333, 1.0, 0.423], ["Ga", 0.6667, 0.1667, 0.423], ["Ga", 0.8333, 0.5, 0.423], ["Ga", 0.0, 0.8333, 0.423], ["Ga", 1.0, 0.3333, 0.423], ["N", 0.0, 0.5, 0.4096], ["N", 0.1667, 0.8333, 0.4096], ["N", 0.0, 0.0, 0.4096], ["N", 0.1667, 0.3333, 0.4096], ["N", 0.3333, 0.6667, 0.4096], ["N", 0.3333, 0.1667, 0.4096], ["N", 0.5, 0.5, 0.4096], ["N", 0.6667, 0.8333, 0.4096], ["N", 0.5, 0.0, 0.4096], ["N", 0.6667, 0.3333, 0.4096], ["N", 0.8333, 0.6667, 0.4096], ["N", 0.8333, 0.1667, 0.4096], ["Ga", 0.0, 0.5, 0.3688], ["Ga", 0.1667, 0.8333, 0.3688], ["Ga", 0.0, 0.0, 0.3688], ["Ga", 0.1667, 0.3333, 0.3688], ["Ga", 0.3333, 0.6667, 0.3688], ["Ga", 0.3333, 0.1667, 0.3688], ["Ga", 0.5, 0.5, 0.3688], ["Ga", 0.6667, 0.8333, 0.3688], ["Ga", 0.5, 0.0, 0.3688], ["Ga", 0.6667, 0.3333, 0.3688], ["Ga", 0.8333, 0.6667, 0.3688], ["Ga", 0.8333, 0.1667, 0.3688], ["N", 0.1667, 0.6667, 0.3554], ["N", 0.3333, 1.0, 0.3554], ["N", 0.1667, 0.1667, 0.3554], ["N", 0.3333, 0.5, 0.3554], ["N", 0.5, 0.8333, 0.3554], ["N", 0.5, 0.3333, 0.3554], ["N", 0.6667, 0.6667, 0.3554], ["N", 0.8333, 1.0, 0.3554], ["N", 0.6667, 0.1667, 0.3554], ["N", 0.8333, 0.5, 0.3554], ["N", 0.0, 0.8333, 0.3554], ["N", 1.0, 0.3333, 0.3554], ["H", 0.3333, 1.0, 0.3341], ["H", 0.1667, 0.1667, 0.3341], ["H", 0.3333, 0.5, 0.3341], ["H", 0.5, 0.8333, 0.3341], ["H", 0.6667, 0.6667, 0.3341], ["H", 0.6667, 0.1667, 0.3341], ["H", 0.8333, 0.5, 0.3341], ["H", 0.0, 0.8333, 0.3341], ["H", 1.0, 0.3333, 0.3341], ["Ga", 0.0052, 0.5052, 0.999], ["Ga", 0.1658, 0.8315, 0.9996], ["Ga", 0.0107, 0.0071, 0.9981], ["Ga", 0.1698, 0.3427, 0.998], ["Ga", 0.3534, 0.6881, 0.0009], ["Ga", 0.3383, 0.1757, 0.9986], ["Ga", 0.5031, 0.5042, 0.9999], ["Ga", 0.6403, 0.8253, 1.0], ["Ga", 0.4987, 0.0013, 0.01], ["Ga", 0.6765, 0.334, 0.0003], ["Ga", 0.8337, 0.6776, 0.9974], ["Ga", 0.8326, 0.157, 0.9988], ["N", 0.1747, 0.6697, 0.0129], ["N", 0.3315, 0.0046, 0.0131], ["N", 0.172, 0.1758, 0.0125], ["N", 0.3368, 0.5074, 0.0128], ["N", 0.5013, 0.8424, 0.0207], ["N", 0.5074, 0.3371, 0.0127], ["N", 0.6664, 0.6713, 0.0129], ["N", 0.83, 0.9896, 0.0114], ["N", 0.6718, 0.1665, 0.0144], ["N", 0.8371, 0.5088, 0.0122], ["N", 0.0026, 0.8379, 0.0129], ["N", 0.9964, 0.3307, 0.0119], ["Ga", 0.1681, 0.6669, 0.0538], ["Ga", 0.3302, 0.0003, 0.055], ["Ga", 0.1669, 0.1681, 0.0535], ["Ga", 0.3336, 0.5006, 0.0536], ["Ga", 0.5003, 0.8323, 0.0588], ["Ga", 0.501, 0.3341, 0.0537], ["Ga", 0.6672, 0.6673, 0.0537], ["Ga", 0.8327, 0.9976, 0.053], ["Ga", 0.6699, 0.1687, 0.0555], ["Ga", 0.8345, 0.5025, 0.0533], ["Ga", 0.9994, 0.8337, 0.0535], ["Ga", 0.9999, 0.3331, 0.0533], ["N", 0.0, 0.5, 0.0676], ["N", 0.1667, 0.8333, 0.0676], ["N", 0.0, 0.0, 0.0676], ["N", 0.1667, 0.3333, 0.0676], ["N", 0.3333, 0.6667, 0.0676], ["N", 0.3333, 0.1667, 0.0676], ["N", 0.5, 0.5, 0.0676], ["N", 0.6667, 0.8333, 0.0676], ["N", 0.5, 0.0, 0.0676], ["N", 0.6667, 0.3333, 0.0676], ["N", 0.8333, 0.6667, 0.0676], ["N", 0.8333, 0.1667, 0.0676], ["Ga", 0.0, 0.5, 0.1084], ["Ga", 0.1667, 0.8333, 0.1084], ["Ga", 0.0, 0.0, 0.1084], ["Ga", 0.1667, 0.3333, 0.1084], ["Ga", 0.3333, 0.6667, 0.1084], ["Ga", 0.3333, 0.1667, 0.1084], ["Ga", 0.5, 0.5, 0.1084], ["Ga", 0.6667, 0.8333, 0.1084], ["Ga", 0.5, 0.0, 0.1084], ["Ga", 0.6667, 0.3333, 0.1084], ["Ga", 0.8333, 0.6667, 0.1084], ["Ga", 0.8333, 0.1667, 0.1084], ["N", 0.1667, 0.6667, 0.1218], ["N", 0.3333, 1.0, 0.1218], ["N", 0.1667, 0.1667, 0.1218], ["N", 0.3333, 0.5, 0.1218], ["N", 0.5, 0.8333, 0.1218], ["N", 0.5, 0.3333, 0.1218], ["N", 0.6667, 0.6667, 0.1218], ["N", 0.8333, 1.0, 0.1218], ["N", 0.6667, 0.1667, 0.1218], ["N", 0.8333, 0.5, 0.1218], ["N", 0.0, 0.8333, 0.1218], ["N", 1.0, 0.3333, 0.1218], ["Ga", 0.1667, 0.6667, 0.1626], ["Ga", 0.3333, 1.0, 0.1626], ["Ga", 0.1667, 0.1667, 0.1626], ["Ga", 0.3333, 0.5, 0.1626], ["Ga", 0.5, 0.8333, 0.1626], ["Ga", 0.5, 0.3333, 0.1626], ["Ga", 0.6667, 0.6667, 0.1626], ["Ga", 0.8333, 1.0, 0.1626], ["Ga", 0.6667, 0.1667, 0.1626], ["Ga", 0.8333, 0.5, 0.1626], ["Ga", 0.0, 0.8333, 0.1626], ["Ga", 1.0, 0.3333, 0.1626], ["N", 0.0, 0.5, 0.176], ["N", 0.1667, 0.8333, 0.176], ["N", 0.0, 0.0, 0.176], ["N", 0.1667, 0.3333, 0.176], ["N", 0.3333, 0.6667, 0.176], ["N", 0.3333, 0.1667, 0.176], ["N", 0.5, 0.5, 0.176], ["N", 0.6667, 0.8333, 0.176], ["N", 0.5, 0.0, 0.176], ["N", 0.6667, 0.3333, 0.176], ["N", 0.8333, 0.6667, 0.176], ["N", 0.8333, 0.1667, 0.176], ["Ga", 0.0, 0.5, 0.2168], ["Ga", 0.1667, 0.8333, 0.2168], ["Ga", 0.0, 0.0, 0.2168], ["Ga", 0.1667, 0.3333, 0.2168], ["Ga", 0.3333, 0.6667, 0.2168], ["Ga", 0.3333, 0.1667, 0.2168], ["Ga", 0.5, 0.5, 0.2168], ["Ga", 0.6667, 0.8333, 0.2168], ["Ga", 0.5, 0.0, 0.2168], ["Ga", 0.6667, 0.3333, 0.2168], ["Ga", 0.8333, 0.6667, 0.2168], ["Ga", 0.8333, 0.1667, 0.2168], ["N", 0.1667, 0.6667, 0.2302], ["N", 0.3333, 1.0, 0.2302], ["N", 0.1667, 0.1667, 0.2302], ["N", 0.3333, 0.5, 0.2302], ["N", 0.5, 0.8333, 0.2302], ["N", 0.5, 0.3333, 0.2302], ["N", 0.6667, 0.6667, 0.2302], ["N", 0.8333, 1.0, 0.2302], ["N", 0.6667, 0.1667, 0.2302], ["N", 0.8333, 0.5, 0.2302], ["N", 0.0, 0.8333, 0.2302], ["N", 1.0, 0.3333, 0.2302], ["H", 0.3333, 1.0, 0.2515], ["H", 0.1667, 0.1667, 0.2515], ["H", 0.3333, 0.5, 0.2515], ["H", 0.5, 0.8333, 0.2515], ["H", 0.6667, 0.6667, 0.2515], ["H", 0.6667, 0.1667, 0.2515], ["H", 0.8333, 0.5, 0.2515], ["H", 0.0, 0.8333, 0.2515], ["H", 1.0, 0.3333, 0.2515], ["Y", 0.8758, 0.3203, 0.9356], ["Y", 0.8613, 0.9013, 0.8094], ["O", 0.6905, 0.347, 0.6235], ["O", 0.1101, 0.6716, 0.6614], ["Y", 0.5764, 0.9997, 0.9417], ["O", 0.6559, 0.3838, 0.6816], ["O", 0.8753, 0.6748, 0.6874], ["O", 0.9645, 0.9042, 0.768], ["Y", 0.2283, 0.9993, 0.9337], ["Y", 0.5533, 0.6513, 0.7696], ["Y", 0.6269, 0.511, 0.8277], ["O", 0.3138, 0.4161, 0.9067], ["Y", 0.5551, 0.119, 0.8267], ["Dy", 0.7185, 0.0121, 0.8808], ["Dy", 0.4675, 0.7502, 0.7056], ["O", 0.477, 0.8033, 0.7488], ["N", 0.5324, 0.1492, 0.7326], ["O", 0.5067, 0.9234, 0.8569], ["Y", 0.8471, 0.8268, 0.6534], ["O", 0.4008, 0.9818, 0.7952], ["O", 0.962, 0.0529, 0.6628], ["O", 0.6387, 0.8781, 0.9175], ["O", 0.2295, 0.6649, 0.8514], ["O", 0.3801, 0.2339, 0.6246], ["Dy", 0.0444, 0.6206, 0.7051], ["O", 0.4036, 0.986, 0.9197], ["O", 0.4837, 0.5682, 0.8487], ["O", 0.0004, 0.5104, 0.9611], ["Y", 0.8205, 0.9009, 0.942], ["O", 0.8059, 0.1094, 0.9605], ["Y", 0.5489, 0.3591, 0.9414], ["O", 0.3009, 0.069, 0.6745], ["Dy", 0.3113, 0.0364, 0.7196], ["O", 0.2366, 0.5998, 0.7152], ["O", 0.0377, 0.0342, 0.9593], ["O", 0.1769, 0.8227, 0.7372], ["O", 0.7716, 0.1056, 0.6204], ["N", 0.1027, 0.8272, 0.8989], ["O", 0.8681, 0.9967, 0.8507], ["Dy", 0.0035, 0.1124, 0.7538], ["O", 0.6657, 0.2421, 0.7884], ["Y", 0.9056, 0.336, 0.7738], ["Dy", 0.3056, 0.8285, 0.8869], ["Dy", 0.0288, 0.6173, 0.8311], ["O", 0.6784, 0.5366, 0.746], ["O", 0.9272, 0.0129, 0.9063], ["O", 0.0716, 0.9251, 0.8276], ["Y", 0.3749, 0.3194, 0.8723], ["O", 0.6807, 0.2951, 0.9628], ["O", 0.2756, 0.6512, 0.9105], ["Y", 0.2194, 0.6686, 0.7608], ["Y", 0.2458, 0.3756, 0.7981], ["O", 0.1956, 0.3257, 0.8453], ["N", 0.2618, 0.1609, 0.7544], ["Dy", 0.1885, 0.9564, 0.7871], ["O", 0.4647, 0.5553, 0.7251], ["O", 0.3401, 0.6023, 0.7916], ["O", 0.8372, 0.712, 0.9587], ["Dy", 0.9846, 0.6651, 0.9342], ["Y", 0.7479, 0.2573, 0.7087], ["Dy", 0.4502, 0.7334, 0.8298], ["Y", 0.5238, 0.3043, 0.7621], ["O", 0.0184, 0.3179, 0.8994], ["O", 0.6319, 0.8354, 0.8009], ["N", 0.1131, 0.9466, 0.6203], ["O", 0.7565, 0.1954, 0.8506], ["O", 0.3435, 0.6935, 0.6269], ["Y", 0.1818, 0.5169, 0.6496], ["Y", 0.3648, 0.5719, 0.9418], ["O", 0.6932, 0.1268, 0.6722], ["O", 0.8353, 0.663, 0.6246], ["O", 0.3563, 0.1881, 0.9601], ["O", 0.7605, 0.6712, 0.7979], ["N", 0.4914, 0.7773, 0.9692], ["O", 0.9915, 0.4541, 0.6242], ["Y", 0.1872, 0.1637, 0.6495], ["O", 0.5098, 0.5101, 0.9613], ["O", 0.6909, 0.8237, 0.6245], ["O", 0.4675, 0.0082, 0.6244], ["O", 0.8169, 0.5262, 0.8475], ["Dy", 0.8579, 0.5125, 0.6496], ["O", 0.7033, 0.1646, 0.9085], ["Y", 0.9631, 0.2247, 0.8384], ["O", 0.8467, 0.471, 0.9124], ["Dy", 0.0403, 0.9574, 0.8732], ["O", 0.1267, 0.3579, 0.7594], ["N", 0.8153, 0.1473, 0.7446], ["O", 0.2113, 0.3542, 0.6772], ["Dy", 0.2592, 0.8777, 0.6478], ["O", 0.4693, 0.4385, 0.7913], ["Dy", 0.2481, 0.4078, 0.7198], ["Y", 0.9125, 0.218, 0.652], ["O", 0.1295, 0.3075, 0.6248], ["O", 0.1564, 0.8256, 0.9619], ["Dy", 0.6541, 0.5651, 0.701], ["O", 0.1795, 0.3737, 0.9599], ["O", 0.5504, 0.3604, 0.8979], ["O", 0.4149, 0.8664, 0.6771], ["O", 0.981, 0.1441, 0.7981], ["Dy", 0.7218, 0.3482, 0.878], ["Y", 0.5316, 0.2088, 0.6511], ["Y", 0.5911, 0.0278, 0.7617], ["O", 0.6477, 0.754, 0.6825], ["Dy", 0.8956, 0.6712, 0.7626], ["O", 0.2167, 0.1337, 0.8956], ["Y", 0.1149, 0.2185, 0.9246], ["Y", 0.2025, 0.4869, 0.8792], ["N", 0.9562, 0.516, 0.747], ["Y", 0.5902, 0.9261, 0.6457], ["O", 0.0148, 0.4223, 0.8161], ["O", 0.0886, 0.7209, 0.7911], ["O", 0.9446, 0.4031, 0.682], ["O", 0.5188, 0.281, 0.8432]]}, "structure_after_r2scan": {"lattice_angstrom": [[9.567, 5.524, 0.0], [-9.567, 5.524, 0.0], [0.0, 0.0, 47.914]], "sites_fractional": [["Ga", 0.9994, 0.4958, 0.5856], ["Ga", 0.1561, 0.8482, 0.5868], ["Ga", 0.0153, 0.9921, 0.5875], ["Ga", 0.1574, 0.3263, 0.5864], ["Ga", 0.3351, 0.6766, 0.5876], ["Ga", 0.3373, 0.1719, 0.5878], ["Ga", 0.4972, 0.4979, 0.5794], ["Ga", 0.6756, 0.8349, 0.5868], ["Ga", 0.4978, 0.0048, 0.5854], ["Ga", 0.672, 0.3352, 0.5856], ["Ga", 0.8323, 0.6632, 0.5859], ["Ga", 0.829, 0.1587, 0.5847], ["N", 0.1653, 0.6741, 0.5744], ["N", 0.3322, 0.0042, 0.5723], ["N", 0.1707, 0.1684, 0.5728], ["N", 0.3288, 0.5013, 0.5741], ["N", 0.5059, 0.8383, 0.5737], ["N", 0.5041, 0.3348, 0.5716], ["N", 0.6653, 0.6644, 0.5722], ["N", 0.8443, 0.9972, 0.5729], ["N", 0.6649, 0.1664, 0.5716], ["N", 0.836, 0.5001, 0.5719], ["N", 0.9899, 0.8247, 0.5696], ["N", 0.996, 0.329, 0.5715], ["Ga", 0.1659, 0.6686, 0.5327], ["Ga", 0.333, 0.0005, 0.5318], ["Ga", 0.1669, 0.1662, 0.5321], ["Ga", 0.3306, 0.5001, 0.5316], ["Ga", 0.5012, 0.8345, 0.5323], ["Ga", 0.5004, 0.3314, 0.5309], ["Ga", 0.6687, 0.6683, 0.5311], ["Ga", 0.8361, 0.9996, 0.5322], ["Ga", 0.6664, 0.1666, 0.5313], ["Ga", 0.834, 0.5004, 0.5316], ["Ga", 0.9989, 0.8326, 0.5304], ["Ga", 0.9991, 0.3325, 0.5313], ["N", 0.0, 0.5, 0.518], ["N", 0.1667, 0.8333, 0.518], ["N", 0.0, 0.0, 0.518], ["N", 0.1667, 0.3333, 0.518], ["N", 0.3333, 0.6667, 0.518], ["N", 0.3333, 0.1667, 0.518], ["N", 0.5, 0.5, 0.518], ["N", 0.6667, 0.8333, 0.518], ["N", 0.5, 0.0, 0.518], ["N", 0.6667, 0.3333, 0.518], ["N", 0.8333, 0.6667, 0.518], ["N", 0.8333, 0.1667, 0.518], ["Ga", 0.0, 0.5, 0.4772], ["Ga", 0.1667, 0.8333, 0.4772], ["Ga", 0.0, 0.0, 0.4772], ["Ga", 0.1667, 0.3333, 0.4772], ["Ga", 0.3333, 0.6667, 0.4772], ["Ga", 0.3333, 0.1667, 0.4772], ["Ga", 0.5, 0.5, 0.4772], ["Ga", 0.6667, 0.8333, 0.4772], ["Ga", 0.5, 0.0, 0.4772], ["Ga", 0.6667, 0.3333, 0.4772], ["Ga", 0.8333, 0.6667, 0.4772], ["Ga", 0.8333, 0.1667, 0.4772], ["N", 0.1667, 0.6667, 0.4638], ["N", 0.3333, 1.0, 0.4638], ["N", 0.1667, 0.1667, 0.4638], ["N", 0.3333, 0.5, 0.4638], ["N", 0.5, 0.8333, 0.4638], ["N", 0.5, 0.3333, 0.4638], ["N", 0.6667, 0.6667, 0.4638], ["N", 0.8333, 1.0, 0.4638], ["N", 0.6667, 0.1667, 0.4638], ["N", 0.8333, 0.5, 0.4638], ["N", 0.0, 0.8333, 0.4638], ["N", 1.0, 0.3333, 0.4638], ["Ga", 0.1667, 0.6667, 0.423], ["Ga", 0.3333, 1.0, 0.423], ["Ga", 0.1667, 0.1667, 0.423], ["Ga", 0.3333, 0.5, 0.423], ["Ga", 0.5, 0.8333, 0.423], ["Ga", 0.5, 0.3333, 0.423], ["Ga", 0.6667, 0.6667, 0.423], ["Ga", 0.8333, 1.0, 0.423], ["Ga", 0.6667, 0.1667, 0.423], ["Ga", 0.8333, 0.5, 0.423], ["Ga", 0.0, 0.8333, 0.423], ["Ga", 1.0, 0.3333, 0.423], ["N", 0.0, 0.5, 0.4096], ["N", 0.1667, 0.8333, 0.4096], ["N", 0.0, 0.0, 0.4096], ["N", 0.1667, 0.3333, 0.4096], ["N", 0.3333, 0.6667, 0.4096], ["N", 0.3333, 0.1667, 0.4096], ["N", 0.5, 0.5, 0.4096], ["N", 0.6667, 0.8333, 0.4096], ["N", 0.5, 0.0, 0.4096], ["N", 0.6667, 0.3333, 0.4096], ["N", 0.8333, 0.6667, 0.4096], ["N", 0.8333, 0.1667, 0.4096], ["Ga", 0.0, 0.5, 0.3688], ["Ga", 0.1667, 0.8333, 0.3688], ["Ga", 0.0, 0.0, 0.3688], ["Ga", 0.1667, 0.3333, 0.3688], ["Ga", 0.3333, 0.6667, 0.3688], ["Ga", 0.3333, 0.1667, 0.3688], ["Ga", 0.5, 0.5, 0.3688], ["Ga", 0.6667, 0.8333, 0.3688], ["Ga", 0.5, 0.0, 0.3688], ["Ga", 0.6667, 0.3333, 0.3688], ["Ga", 0.8333, 0.6667, 0.3688], ["Ga", 0.8333, 0.1667, 0.3688], ["N", 0.1667, 0.6667, 0.3554], ["N", 0.3333, 1.0, 0.3554], ["N", 0.1667, 0.1667, 0.3554], ["N", 0.3333, 0.5, 0.3554], ["N", 0.5, 0.8333, 0.3554], ["N", 0.5, 0.3333, 0.3554], ["N", 0.6667, 0.6667, 0.3554], ["N", 0.8333, 1.0, 0.3554], ["N", 0.6667, 0.1667, 0.3554], ["N", 0.8333, 0.5, 0.3554], ["N", 0.0, 0.8333, 0.3554], ["N", 1.0, 0.3333, 0.3554], ["H", 0.3333, 1.0, 0.3341], ["H", 0.1667, 0.1667, 0.3341], ["H", 0.3333, 0.5, 0.3341], ["H", 0.5, 0.8333, 0.3341], ["H", 0.6667, 0.6667, 0.3341], ["H", 0.6667, 0.1667, 0.3341], ["H", 0.8333, 0.5, 0.3341], ["H", 0.0, 0.8333, 0.3341], ["H", 1.0, 0.3333, 0.3341], ["Ga", 0.0019, 0.5008, 0.9983], ["Ga", 0.1625, 0.828, 0.9989], ["Ga", 0.0087, 0.0043, 0.9977], ["Ga", 0.1679, 0.3393, 0.9977], ["Ga", 0.3502, 0.6834, 0.0003], ["Ga", 0.3373, 0.1722, 0.9974], ["Ga", 0.5004, 0.5002, 0.999], ["Ga", 0.6366, 0.8203, 0.9998], ["Ga", 0.4974, 0.9997, 0.01], ["Ga", 0.6723, 0.3279, 0.0007], ["Ga", 0.8311, 0.6744, 0.9977], ["Ga", 0.8285, 0.1518, 0.9986], ["N", 0.1714, 0.666, 0.0124], ["N", 0.329, 0.001, 0.0127], ["N", 0.171, 0.1727, 0.012], ["N", 0.335, 0.5039, 0.0127], ["N", 0.4984, 0.839, 0.0202], ["N", 0.5047, 0.3338, 0.0125], ["N", 0.6631, 0.6672, 0.0128], ["N", 0.8279, 0.9858, 0.0113], ["N", 0.6708, 0.1629, 0.0151], ["N", 0.8345, 0.5051, 0.0119], ["N", 0.0005, 0.8353, 0.0128], ["N", 0.994, 0.3271, 0.0116], ["Ga", 0.1677, 0.6665, 0.0534], ["Ga", 0.3296, 0.0001, 0.0546], ["Ga", 0.167, 0.1679, 0.0531], ["Ga", 0.3334, 0.5001, 0.0534], ["Ga", 0.5001, 0.8321, 0.0584], ["Ga", 0.5004, 0.3338, 0.0535], ["Ga", 0.6666, 0.6666, 0.0536], ["Ga", 0.8324, 0.9971, 0.0529], ["Ga", 0.6698, 0.1683, 0.0556], ["Ga", 0.8342, 0.5021, 0.0531], ["Ga", 0.9992, 0.8336, 0.0534], ["Ga", 0.9996, 0.3326, 0.053], ["N", 0.0, 0.5, 0.0676], ["N", 0.1667, 0.8333, 0.0676], ["N", 0.0, 0.0, 0.0676], ["N", 0.1667, 0.3333, 0.0676], ["N", 0.3333, 0.6667, 0.0676], ["N", 0.3333, 0.1667, 0.0676], ["N", 0.5, 0.5, 0.0676], ["N", 0.6667, 0.8333, 0.0676], ["N", 0.5, 0.0, 0.0676], ["N", 0.6667, 0.3333, 0.0676], ["N", 0.8333, 0.6667, 0.0676], ["N", 0.8333, 0.1667, 0.0676], ["Ga", 0.0, 0.5, 0.1084], ["Ga", 0.1667, 0.8333, 0.1084], ["Ga", 0.0, 0.0, 0.1084], ["Ga", 0.1667, 0.3333, 0.1084], ["Ga", 0.3333, 0.6667, 0.1084], ["Ga", 0.3333, 0.1667, 0.1084], ["Ga", 0.5, 0.5, 0.1084], ["Ga", 0.6667, 0.8333, 0.1084], ["Ga", 0.5, 0.0, 0.1084], ["Ga", 0.6667, 0.3333, 0.1084], ["Ga", 0.8333, 0.6667, 0.1084], ["Ga", 0.8333, 0.1667, 0.1084], ["N", 0.1667, 0.6667, 0.1218], ["N", 0.3333, 1.0, 0.1218], ["N", 0.1667, 0.1667, 0.1218], ["N", 0.3333, 0.5, 0.1218], ["N", 0.5, 0.8333, 0.1218], ["N", 0.5, 0.3333, 0.1218], ["N", 0.6667, 0.6667, 0.1218], ["N", 0.8333, 1.0, 0.1218], ["N", 0.6667, 0.1667, 0.1218], ["N", 0.8333, 0.5, 0.1218], ["N", 0.0, 0.8333, 0.1218], ["N", 1.0, 0.3333, 0.1218], ["Ga", 0.1667, 0.6667, 0.1626], ["Ga", 0.3333, 1.0, 0.1626], ["Ga", 0.1667, 0.1667, 0.1626], ["Ga", 0.3333, 0.5, 0.1626], ["Ga", 0.5, 0.8333, 0.1626], ["Ga", 0.5, 0.3333, 0.1626], ["Ga", 0.6667, 0.6667, 0.1626], ["Ga", 0.8333, 1.0, 0.1626], ["Ga", 0.6667, 0.1667, 0.1626], ["Ga", 0.8333, 0.5, 0.1626], ["Ga", 0.0, 0.8333, 0.1626], ["Ga", 1.0, 0.3333, 0.1626], ["N", 0.0, 0.5, 0.176], ["N", 0.1667, 0.8333, 0.176], ["N", 0.0, 0.0, 0.176], ["N", 0.1667, 0.3333, 0.176], ["N", 0.3333, 0.6667, 0.176], ["N", 0.3333, 0.1667, 0.176], ["N", 0.5, 0.5, 0.176], ["N", 0.6667, 0.8333, 0.176], ["N", 0.5, 0.0, 0.176], ["N", 0.6667, 0.3333, 0.176], ["N", 0.8333, 0.6667, 0.176], ["N", 0.8333, 0.1667, 0.176], ["Ga", 0.0, 0.5, 0.2168], ["Ga", 0.1667, 0.8333, 0.2168], ["Ga", 0.0, 0.0, 0.2168], ["Ga", 0.1667, 0.3333, 0.2168], ["Ga", 0.3333, 0.6667, 0.2168], ["Ga", 0.3333, 0.1667, 0.2168], ["Ga", 0.5, 0.5, 0.2168], ["Ga", 0.6667, 0.8333, 0.2168], ["Ga", 0.5, 0.0, 0.2168], ["Ga", 0.6667, 0.3333, 0.2168], ["Ga", 0.8333, 0.6667, 0.2168], ["Ga", 0.8333, 0.1667, 0.2168], ["N", 0.1667, 0.6667, 0.2302], ["N", 0.3333, 1.0, 0.2302], ["N", 0.1667, 0.1667, 0.2302], ["N", 0.3333, 0.5, 0.2302], ["N", 0.5, 0.8333, 0.2302], ["N", 0.5, 0.3333, 0.2302], ["N", 0.6667, 0.6667, 0.2302], ["N", 0.8333, 1.0, 0.2302], ["N", 0.6667, 0.1667, 0.2302], ["N", 0.8333, 0.5, 0.2302], ["N", 0.0, 0.8333, 0.2302], ["N", 1.0, 0.3333, 0.2302], ["H", 0.3333, 1.0, 0.2515], ["H", 0.1667, 0.1667, 0.2515], ["H", 0.3333, 0.5, 0.2515], ["H", 0.5, 0.8333, 0.2515], ["H", 0.6667, 0.6667, 0.2515], ["H", 0.6667, 0.1667, 0.2515], ["H", 0.8333, 0.5, 0.2515], ["H", 0.0, 0.8333, 0.2515], ["H", 1.0, 0.3333, 0.2515], ["Y", 0.8568, 0.3063, 0.9365], ["Y", 0.8627, 0.8756, 0.8111], ["O", 0.6879, 0.3478, 0.6236], ["O", 0.11, 0.6722, 0.6628], ["Y", 0.5616, 0.9814, 0.9407], ["O", 0.6566, 0.3874, 0.6811], ["O", 0.8732, 0.6738, 0.6868], ["O", 0.9554, 0.8881, 0.7683], ["Y", 0.2262, 0.9922, 0.9326], ["Y", 0.5355, 0.6306, 0.7681], ["Y", 0.626, 0.51, 0.8288], ["O", 0.2957, 0.3994, 0.9054], ["Y", 0.5395, 0.0973, 0.8257], ["Dy", 0.7051, 0.9926, 0.8803], ["Dy", 0.4669, 0.7414, 0.7053], ["O", 0.4939, 0.803, 0.7491], ["N", 0.5252, 0.1532, 0.7306], ["O", 0.4926, 0.8959, 0.8545], ["Y", 0.842, 0.8197, 0.654], ["O", 0.3849, 0.9375, 0.79], ["O", 0.9584, 0.045, 0.6622], ["O", 0.6263, 0.8597, 0.9171], ["O", 0.2068, 0.6413, 0.8497], ["O", 0.3792, 0.234, 0.6246], ["Dy", 0.0444, 0.6215, 0.7065], ["O", 0.391, 0.9632, 0.9174], ["O", 0.4548, 0.5301, 0.8514], ["O", 0.9919, 0.5003, 0.9604], ["Y", 0.8122, 0.8936, 0.9423], ["O", 0.7973, 0.099, 0.9603], ["Y", 0.5606, 0.3599, 0.9405], ["O", 0.2988, 0.0666, 0.6744], ["Dy", 0.3022, 0.0412, 0.7203], ["O", 0.2363, 0.6068, 0.7197], ["O", 0.0314, 0.0285, 0.9587], ["O", 0.1721, 0.8233, 0.7369], ["O", 0.7812, 0.1115, 0.6209], ["N", 0.0866, 0.8112, 0.8987], ["O", 0.8551, 0.9783, 0.85], ["Dy", 0.9795, 0.0933, 0.754], ["O", 0.6473, 0.2175, 0.7874], ["Y", 0.898, 0.3304, 0.7716], ["Dy", 0.284, 0.8068, 0.885], ["Dy", 0.9949, 0.601, 0.8293], ["O", 0.6714, 0.5545, 0.7484], ["O", 0.9118, 0.0023, 0.9057], ["O", 0.0729, 0.9168, 0.8279], ["Y", 0.3598, 0.3035, 0.8715], ["O", 0.6684, 0.2742, 0.964], ["O", 0.2654, 0.6359, 0.9084], ["Y", 0.2635, 0.7145, 0.7644], ["Y", 0.2416, 0.3496, 0.7967], ["O", 0.1714, 0.3045, 0.8423], ["N", 0.2652, 0.1556, 0.7582], ["Dy", 0.1795, 0.9438, 0.7865], ["O", 0.4475, 0.5359, 0.7226], ["O", 0.331, 0.5847, 0.7905], ["O", 0.8309, 0.7067, 0.9589], ["Dy", 0.9703, 0.6542, 0.9343], ["Y", 0.7539, 0.2743, 0.7086], ["Dy", 0.4311, 0.6949, 0.8317], ["Y", 0.522, 0.3011, 0.7626], ["O", 0.0015, 0.3107, 0.9004], ["O", 0.6264, 0.7388, 0.808], ["N", 0.1176, 0.948, 0.6196], ["O", 0.7309, 0.1695, 0.8497], ["O", 0.3312, 0.6934, 0.6259], ["Y", 0.1749, 0.5162, 0.649], ["Y", 0.3599, 0.5624, 0.9403], ["O", 0.6973, 0.1362, 0.6715], ["O", 0.8374, 0.6638, 0.6242], ["O", 0.3594, 0.1792, 0.9591], ["O", 0.8211, 0.641, 0.8049], ["N", 0.4854, 0.7677, 0.9687], ["O", 0.991, 0.4592, 0.6236], ["Y", 0.1837, 0.1572, 0.6489], ["O", 0.5043, 0.5008, 0.9603], ["O", 0.6863, 0.822, 0.6248], ["O", 0.471, 0.0093, 0.6246], ["O", 0.7961, 0.5071, 0.8529], ["Dy", 0.8567, 0.5122, 0.6499], ["O", 0.6917, 0.1465, 0.9081], ["Y", 0.9394, 0.2059, 0.8357], ["O", 0.7954, 0.4484, 0.9172], ["Dy", 0.0279, 0.9462, 0.8742], ["O", 0.1084, 0.3283, 0.7601], ["N", 0.809, 0.1423, 0.7424], ["O", 0.1862, 0.344, 0.6779], ["Dy", 0.2626, 0.8745, 0.6482], ["O", 0.4683, 0.4284, 0.7918], ["Dy", 0.2252, 0.4055, 0.7201], ["Y", 0.9178, 0.2179, 0.654], ["O", 0.1302, 0.3067, 0.6245], ["O", 0.147, 0.8179, 0.9612], ["Dy", 0.656, 0.5635, 0.7023], ["O", 0.1777, 0.3681, 0.9596], ["O", 0.5168, 0.3156, 0.8981], ["O", 0.4194, 0.8596, 0.6765], ["O", 0.9462, 0.1099, 0.7972], ["Dy", 0.6963, 0.3213, 0.8791], ["Y", 0.5313, 0.2101, 0.6517], ["Y", 0.5879, 0.0348, 0.7579], ["O", 0.6471, 0.7465, 0.6836], ["Dy", 0.8953, 0.6593, 0.7626], ["O", 0.1983, 0.1189, 0.8955], ["Y", 0.1025, 0.2095, 0.9248], ["Y", 0.182, 0.4673, 0.8782], ["N", 0.8945, 0.4753, 0.7404], ["Y", 0.5998, 0.9371, 0.6463], ["O", 0.9734, 0.4022, 0.8154], ["O", 0.0908, 0.7081, 0.789], ["O", 0.9509, 0.4083, 0.6812], ["O", 0.5076, 0.2646, 0.8416]]}, "definitions": "The barrier for holes is the channel's valence edge less the insulator's, and that for electrons is the insulator's conduction edge less the channel's. By our own rule, the glass's valence edge passes over one filled level for every 20 anions, which in oxides usually puts it 0.2 to 0.7 eV under the highest, and with nitrogen can put it further. Its conduction edge passes over up to as many empty levels that are spread over fewer than ten atoms.", "run_times": ["r²SCAN and HSE06 on the channel's crystal in our DFT code (4 atoms): 11 s on 16 vCPUs (Intel Xeon).", "melt, quench and vibrations of the glass with PET-MAD, 6 runs (97 atoms): 1,072 to 1,913 s each on 4 vCPUs (AMD EPYC, Intel Xeon).", "r²SCAN relaxation of the glass in our DFT code, 6 runs (97 atoms): 138 to 640 s each on 16 vCPUs (AMD EPYC, Intel Xeon).", "levels of the glass in our DFT code, once with HSE06 and twice with dielectric-dependent PBE0, 6 runs (97 atoms): 222 to 451 s each on 16 vCPUs (AMD EPYC, Intel Xeon).", "melt and quench of the insulator on the channel with PET-MAD, 10 runs (281 atoms): 1,366 to 1,872 s each on 16 vCPUs (AMD EPYC, Intel Xeon).", "r²SCAN relaxation of the stack in our DFT code, 10 runs (371 atoms): 379 to 1,293 s each on 16 vCPUs (AMD EPYC, Intel Xeon)."]}